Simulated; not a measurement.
{"formula": "NaCaAlF6·H2O", "space_group": "P2_1/c", "property": "orbital make-up of the electronic states", "method": {"name": "r²SCAN, with Löwdin's projections of the states", "program": "our DFT code", "known_error": "In our tests on 61 crystals, our DFT code and VASP agreed within 0.05 eV on a centre and 1 point on a share nine times in ten, but another choice of orbitals often changes a share by 10 to 60% of itself, and typically moves a centre by 0.1 eV, or by 0.3 for an early metal's d and 0.7 for a metal's p."}, "notes": ["Our DFT code projects the states on free atoms' orbitals, made orthogonal by Löwdin's method, and our own script averages over energy, so counts and shares are approximate.", "A shell's centre is the mean energy of the middle 80% of its filled states, over all its element's atoms, and its marks are the means around their 10% and 90% points. Its count includes its share of the bonds, so a formally empty shell has one too.", "What a shell has below the lowest energy that is counted, as in the 2s bands of N, O and F, is left out, so its count can be short.", "Energies are from the valence-band top, and states are counted down to −12 eV. A shell may have gaps between its marks, so its centre is a mean and needn't be a level. Weight in a distant band can pull a mark far out, and the centre too.", "The shares of the highest filled and the lowest empty state are means over any states that are degenerate with them. Those within 0.3 eV can differ, since a flatter band nearby can outweigh that state.", "The empty d shell of Ca is projected on for the shares, and not for the counts.", "The d shell of Ca is wide enough to take in part of the neighbours' states, so its weight in the filled states can be too high.", "The remaining notes are on the crystal's structure and ground state.", "The gap of a halide in r²SCAN is typically 25 to 35% too narrow, by our tests."], "caution": "Some of these results are doubtful; see the notes after them.", "structure": {"cell": {"a": 5.546, "b": 5.515, "c": 16.065, "beta": 96.2}, "sites": [["Na", "4e", 0.247, 0.134, 0.2522], ["Ca", "4e", 0.3112, 0.6711, 0.4013], ["Al", "4e", 0.2171, 0.6755, 0.1394], ["O", "4e", 0.2989, 0.1577, 0.0075], ["H", "4e", 0.1926, 0.102, 0.0482], ["H", "4e", 0.2419, 0.1804, 0.4917], ["F", "4e", 0.0524, 0.5344, 0.6256], ["F", "4e", 0.064, 0.0092, 0.3733], ["F", "4e", 0.1825, 0.6984, 0.2504], ["F", "4e", 0.2406, 0.66, 0.0291], ["F", "4e", 0.4034, 0.0909, 0.6595], ["F", "4e", 0.4901, 0.6388, 0.6573]], "relaxed_in": "r²SCAN", "starting_structure": "a measured one from the Crystallography Open Database"}, "values": {"filled_shells": {"Al 3p": {"electrons_per_atom": 0.5, "centre_eV": -3.15, "lower_mark_eV": -3.6, "upper_mark_eV": -2.0}, "O 2p": {"electrons_per_atom": 5.0, "centre_eV": -2.46, "lower_mark_eV": -6.0, "upper_mark_eV": -0.1}, "H 1s": {"electrons_per_atom": 0.3, "centre_eV": -5.58, "lower_mark_eV": -6.1, "upper_mark_eV": -2.9}, "F 2p": {"electrons_per_atom": 5.7, "centre_eV": -1.82, "lower_mark_eV": -3.6, "upper_mark_eV": -0.6}}, "shares_within_0.3_eV_of_the_valence_band_top_percent": {"O 2p": 67, "F 2p": 30, "Ca 3d": 2, "the rest": 1}, "shares_within_0.3_eV_of_the_conduction_band_bottom_percent": {"H 1s": 10, "F 2p": 1, "O 2p": 1, "Ca 3d": 1, "Al 3p": 1, "the rest": 85}, "shares_of_the_highest_filled_state_percent": {"O 2p": 64, "F 2p": 34, "Ca 3d": 1, "the rest": 1}, "shares_of_the_lowest_empty_state_percent": {"H 1s": 9, "O 2p": 1, "Ca 3d": 1, "the rest": 88}}, "ground_state": {"method": "r²SCAN", "program": "our DFT code", "energy_above_hull_meV_per_atom": 0, "magnetic_order": "none"}, "notes_on_the_results": {"notes": ["The rest of the states lies in shells that aren't named, such as most elements' outer s, or in no orbital, as between the atoms. At the conduction-band bottom it is so large that the named shells are a poor description. Most metals' empty p shells aren't projected on, so their neighbours' counts and shares take in part of that weight."]}, "run_times": {"this_property": ["Our DFT code, r²SCAN single point with density of states, 2 runs (48 atoms, 75 k-points, 400-point k-mesh for the density of states): 1.7 to 1.8 min each on 16 vCPUs (AMD EPYC).", "Of these, the runs added for the analysis of the shells (methods run: r²SCAN) used 28 vCPU-minutes.", "Of these, the runs added for the analysis of the band edges (methods run: r²SCAN) used 27 vCPU-minutes.", "A calculation may also rest on runs that weren't added for it."]}}